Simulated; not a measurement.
{"formula": "C11H11N5O4", "space_group": "P-1", "property": "relaxed structure and formation energy", "method": {"name": "r²SCAN+rVV10", "program": "dft", "known_error": "On molecular and organic crystals with hydrogen in our tests, none with a Hubbard U, it put 14 formation energies 0.1 eV per atom below their measured enthalpies, and made volumes 5% too small, on average. Its competing phases and elements may have used any of our builds. Put on one zero, their energies agreed within 0.13 meV per atom in nine of ten, but about one magnetic run in fifty ended in another state."}, "notes": ["The hull is built from a list of measured and predicted phases of these elements, in the same method. Most of those were relaxed by a learned potential and then loosely by DFT, which in a few left the potential's cell as it was.", "The formation energy leaves out zero-point energy, which matters with so much hydrogen, and in our tests those of compounds rich in N–H bonds lay 0.06 to 0.19 eV per atom below their measured enthalpies.", "The cohesive energy is relative to free atoms, and not to free molecules.", "An organic compound can lie far above the hull and still keep, since its bonds change only over high barriers.", "The groups are judged by their atoms' distances, and leave out bonds to metals.", "A label such as C1 counts that element's sites, in the structure's order.", "The formation energy is relative to graphite, H₂ molecules, O₂ molecules and N₂ molecules.", "Our list of phases has no other structure of this formula, so none was compared.", "In a crystal of molecules, the gap in r²SCAN+rVV10 was typically 35 to 45% narrower than by G₀W₀ in our tests."], "values": {"formation_energy_eV_per_atom": -0.246, "energy_above_hull_meV_per_atom": 255, "cohesive_energy_eV_per_atom": 4.95, "band_gap_eV": 2.71, "gap_is_direct": true, "least_direct_gap_eV": 2.71, "density_g_per_cm3": 1.61, "volume_Å3_per_atom": 9.2, "magnetic_order": "none", "covalent_groups_of_non_metals_per_formula_unit": {"C7H9N2": 1, "C4H2N3O4": 1}, "dimensions_of_bonding": 0, "is_polar": false, "nearest_neighbours_Å": {"H–N": 1.01, "C–H": 1.08, "C–O": 1.23, "O–N": 1.24, "C–N": 1.31, "C–C": 1.39}, "neighbours": {"C1, C2, C3, C6 and C9": "1 H at 1.08 Å and 2 C at 1.39 to 1.40 Å (C–C–C 120°)", "C4": "1 H at 1.08 Å, 1 N at 1.31 Å and 1 C at 1.40 Å (N–C–C 125°)", "C5": "1 O at 1.24 Å and 2 N at 1.37 Å", "C7": "3 C (2 at 1.40 and 1 at 1.47 Å)", "C8": "1 O at 1.23 Å, 1 N at 1.38 Å and 1 C at 1.44 Å", "C10": "2 C at 1.40 and 1.44 Å and 1 N at 1.41 Å", "C11": "2 N at 1.32 Å (120° apart) and 1 C at 1.47 Å", "H1, H2, H4, H5, H7 and H8": "1 C at 1.08 Å", "H3 and H11": "1 N at 1.02 to 1.03 Å, facing 1 O at 1.82 to 1.89 Å (N–H···O 149 to 176°)", "H6": "1 N at 1.03 Å, facing 1 N at 1.84 Å (N–H···N 172°)", "H9 and H10": "1 N at 1.01 Å, facing 1 O at 2.00 to 2.07 Å (N–H···O 145 to 174°)", "O1 and O2": "1 C at 1.23 to 1.24 Å", "O3 and O4": "1 N at 1.24 Å", "N1": "1 H at 1.03 Å and 2 C at 1.37 and 1.38 Å (C–N–C 127°)", "N2": "2 C at 1.31 and 1.37 Å (118° apart)", "N3 and N4": "2 H at 1.01 to 1.03 Å (117 to 119° apart) and 1 C at 1.32 Å", "N5": "2 O at 1.24 Å (122° apart) and 1 C at 1.41 Å"}, "lowest_mixture_of_other_formulas": [{"formula": "NH4CH2O2N", "space_group": "Ibam", "share_of_atoms": 0.577, "formation_energy_eV_per_atom": -0.731, "structure_is_from": "the Materials Project"}, {"formula": "C", "share_of_atoms": 0.294}, {"formula": "NH4HCO3", "space_group": "Pccn", "share_of_atoms": 0.081, "formation_energy_eV_per_atom": -0.965, "structure_is_from": "the Materials Project"}, {"formula": "N2", "space_group": "P4_2/mnm", "share_of_atoms": 0.048, "formation_energy_eV_per_atom": -0.047, "structure_is_from": "the Materials Project"}], "energy_above_that_mixture_meV_per_atom": 255}, "structure": {"cell": {"a": 4.155, "b": 10.472, "c": 13.543, "alpha": 77.57, "beta": 84.19, "gamma": 83.8}, "sites": [["C", "2i", 0.025, 0.125, 0.3222], ["C", "2i", 0.0237, 0.6795, 0.5652], ["C", "2i", 0.1474, 0.1999, 0.4693], ["C", "2i", 0.1487, 0.6412, 0.2179], ["C", "2i", 0.1228, 0.2926, 0.9268], ["C", "2i", 0.1735, 0.103, 0.4122], ["C", "2i", 0.1442, 0.7536, 0.713], ["C", "2i", 0.1736, 0.869, 0.1266], ["C", "2i", 0.1672, 0.6556, 0.6563], ["C", "2i", 0.2603, 0.7641, 0.2104], ["C", "2i", 0.3028, 0.7309, 0.808], ["H", "2i", 0.0503, 0.0494, 0.2778], ["H", "2i", 0.0484, 0.6048, 0.52], ["H", "2i", 0.0961, 0.0995, 0.9978], ["H", "2i", 0.2134, 0.564, 0.282], ["H", "2i", 0.2591, 0.1826, 0.5405], ["H", "2i", 0.2426, 0.5339, 0.848], ["H", "2i", 0.3089, 0.0093, 0.4377], ["H", "2i", 0.3046, 0.5622, 0.6816], ["H", "2i", 0.3934, 0.922, 0.7976], ["H", "2i", 0.4819, 0.5966, 0.9234], ["H", "2i", 0.5114, 0.811, 0.9051], ["O", "2i", 0.2508, 0.9829, 0.1068], ["O", "2i", 0.299, 0.313, 0.9892], ["O", "2i", 0.4419, 0.1117, 0.7182], ["O", "2i", 0.4669, 0.3171, 0.6481], ["N", "2i", 0.0197, 0.1699, 0.9368], ["N", "2i", 0.0325, 0.389, 0.8465], ["N", "2i", 0.3621, 0.61, 0.8598], ["N", "2i", 0.3893, 0.8307, 0.8413], ["N", "2i", 0.4587, 0.7796, 0.2851]], "relaxed_in": "r²SCAN+rVV10", "before_relaxation": {"source": "a measured one from the Crystallography Open Database", "space_group": "P-1", "cell": {"a": 4.363, "b": 10.446, "c": 13.856, "alpha": 78.55, "beta": 86.84, "gamma": 84.05}, "sites": [["C", "2i", 0.012, 0.1317, 0.3222], ["C", "2i", 0.0425, 0.6725, 0.5692], ["C", "2i", 0.1273, 0.2104, 0.4643], ["C", "2i", 0.1324, 0.6451, 0.2164], ["C", "2i", 0.1356, 0.2915, 0.9255], ["C", "2i", 0.1557, 0.1131, 0.4105], ["C", "2i", 0.1578, 0.7507, 0.7135], ["C", "2i", 0.1652, 0.869, 0.1262], ["C", "2i", 0.185, 0.6514, 0.6594], ["C", "2i", 0.2458, 0.7654, 0.209], ["C", "2i", 0.3104, 0.7313, 0.8087], ["H", "2i", 0.0297, 0.0619, 0.2848], ["H", "2i", 0.0633, 0.6044, 0.5302], ["H", "2i", 0.086, 0.11, 0.991], ["H", "2i", 0.1918, 0.5778, 0.2729], ["H", "2i", 0.2278, 0.1965, 0.5268], ["H", "2i", 0.256, 0.55, 0.8505], ["H", "2i", 0.2773, 0.0309, 0.4345], ["H", "2i", 0.3019, 0.5683, 0.684], ["H", "2i", 0.408, 0.906, 0.799], ["H", "2i", 0.46, 0.603, 0.92], ["H", "2i", 0.499, 0.817, 0.896], ["O", "2i", 0.2422, 0.9809, 0.1066], ["O", "2i", 0.3101, 0.3113, 0.9869], ["O", "2i", 0.4531, 0.1119, 0.7206], ["O", "2i", 0.492, 0.3118, 0.6501], ["N", "2i", 0.0266, 0.1708, 0.936], ["N", "2i", 0.0489, 0.3864, 0.8463], ["N", "2i", 0.3529, 0.6134, 0.8627], ["N", "2i", 0.406, 0.8307, 0.8381], ["N", "2i", 0.4421, 0.7824, 0.283]]}}, "measured": ["Measured at 298 K: a = 4.363 Å, b = 10.446 Å, c = 13.856 Å, α = 78.55°, β = 86.84° and γ = 84.05° (Portalone, Acta Crystallographica C, 2010; COD 2017669). The relaxed volume is 7.3% smaller. In the measured cell, the relaxed fractional coordinates put every atom but H within 0.15 Å of its measured place, and every H within 0.26 Å. A measured place of H is often rough, above all where it was found with X-rays, which hardly see H and put it too near the atom that it is bonded to."], "notes_on_the_results": {"notes": ["DFT reaches this structure both by itself and after a learned potential has taken the relaxation's first steps. No distortion of lower symmetry was looked for, except any that an order of spins or orbitals brings, so the crystal may be unstable against one.", "Its volume ends 7% smaller than in the measured structure from which it began. The calculation leaves out thermal and zero-point expansion.", "The strongest bonds, judged by their lengths, form separate C₇H₉N₂ and C₄H₂O₄N₃ groups, and the shortest contact between those is H–O at 1.82 Å. That joins two of one kind of part, and not parts of different kinds. Between atoms other than H it is O–N at 2.81 Å.", "No moments survive from a start with parallel spins.", "The band gap is direct, at the zone-boundary point k = (0.5, 0.5, 0.5). The conduction bands are as low at the zone-boundary point k = (0.5, 0, 0.5), to within 0.01 eV. Here k is in the reciprocal axes of the conventional cell."]}, "run_times": {"relaxation_and_ground_state": ["The learned potential PET-MAD, first guess at the structure, which DFT may not use (62 atoms): 47 s on 4 vCPUs (AMD EPYC).", "r²SCAN+rVV10 single point, 2 runs (62 atoms, spin-polarised): 18 s (20 k-points) and 29 s (16 k-points) on 16 vCPUs (Intel Xeon).", "r²SCAN+rVV10 relaxation, 5 runs (62 atoms): from 9 s (12 k-points, 2 steps) to 48 s (80 k-points, 2 steps) on 16 vCPUs (Intel Xeon), summing to 2.4 min.", "r²SCAN+rVV10 single point with band energies, 2 runs (62 atoms, 20 k-points): 31 s (bands at 48 k-points) and 38 s (bands at 99 k-points) on 16 vCPUs (Intel Xeon).", "Together these used 72 vCPU-minutes."]}}